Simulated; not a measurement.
{"formula": "Ru2Si", "space_group": "C2/m", "property": "surface energy and work function", "of": {"face": "(0 0 1)", "termination": "Ru, with Ru at 0.44 Å and Si at 1.67 Å beneath it as cut"}, "method": {"name": "r²SCAN on a slab", "program": "dft", "known_error": "In our r²SCAN tests, work functions were 0.2 eV too low on average and up to 0.7 (37 faces of 16 crystals), and five elements' mean surface energies within 21% of measurement; compounds' are untested."}, "notes": ["The surface stress is rough: in our test on one face of a metal, it went from 0.8 to 1.9 N/m with the mesh and the thickness.", "The cut breaks 48.9 Ru–Ru (2.69 to 2.77 Å) bonds per nm², for the two new faces together.", "The slab is bare and stoichiometric. A learned potential (PET-OMat) chose its cut and starting positions, from which r²SCAN relaxed it. A reconstruction may have been missed, and no other thickness was tried."], "caution": "The crystal's structure or ground state is in some doubt; see the notes after the results.", "structure": {"cell": {"a": 10.109, "b": 2.833, "c": 5.633, "beta": 105.68}, "sites": [["Ru", "4i", 0.0279, 0, 0.2722], ["Ru", "4i", 0.3087, 0, 0.3524], ["Si", "4i", 0.3549, 0, 0.9563]], "relaxed_in": "r²SCAN", "starting_structure": "a calculated one from the Alexandria database", "slab": {"atoms": 18, "thickness_A": 16.3, "surface_cell": {"a": 2.83, "b": 5.25, "gamma": 105.7}}}, "values": {"surface_energy_J_per_m2": 2.57, "work_function_eV": 4.59, "tensile_surface_stress_averaged_over_directions_N_per_m": 0.8, "outer_atoms_move_out_from_slab_middle_A": {"Ru": -0.12}}, "ground_state": {"method": "r²SCAN", "program": "dft", "energy_above_hull_meV_per_atom": 61, "magnetic_order": "none"}, "notes_on_the_results": {"notes": ["The remaining notes are on the crystal's structure and ground state.", "Another structure of this formula, one from the Materials Project in space group Pnma, lies 22 meV per atom below the crystal."]}, "run_times": {"this_property": ["The learned potential PET-OMat, first guess at the structure, which DFT may not use (6 atoms): 12 s on 4 vCPUs (AMD EPYC).", "The learned potential PET-OMat, screening and relaxations of candidate slabs, 3 runs (at most 112 atoms): from 31 s (1 face) to 2.0 min (14 faces) on 16 vCPUs (AMD EPYC), summing to 3.0 min.", "r²SCAN relaxation in a fixed cell, 4 runs (cell with vacuum): from 14 s (18 atoms, 91 k-points, 6 steps) to 80 s (24 atoms, 78 k-points, 6 steps) on 16 vCPUs, summing to 2.4 min.", "r²SCAN single point, 7 runs: from 12 s (6 atoms, 2,800 k-points) to 2.2 min (24 atoms, 180 k-points, cell with vacuum) on 16 vCPUs, summing to 5.4 min.", "Together these used 2.9 vCPU-hours.", "These runs were for 4 cuts of its faces together."]}}